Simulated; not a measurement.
{"formula": "BaSnO3", "space_group": "Pm-3m", "property": "the band gap in the modified Becke–Johnson potential, a semilocal stand-in for a hybrid", "method": {"name": "the mBJ potential, starting from the crystal as relaxed in r²SCAN", "program": "VASP 6.6.1", "run_in": "mBJ", "in_general": "Tran and Blaha's potential (2009) is made for gaps. It is self-consistent on the ground state's structure and magnetic order, without spin–orbit coupling. In our tests against measured gaps, it erred by 0.2 eV without bias for 29 common s–p semiconductors, where r²SCAN was 0.55 too low. mBJ averaged 0.7 too low for wide-gap insulators, 0.4 for empty d shells and 1.3 for copper(I). Open d shells can be far off. VASP gives the potential and its levels, and our own scripts find the band edges.", "caveats": ["The authors of mBJ fitted its two parameters to the measured band gaps of 23 solids, and this crystal may have been among them."]}, "structure": {"cell": {"a": 4.131}, "sites": [["Ba", "1a", 0, 0, 0], ["Sn", "1b", 0.5, 0.5, 0.5], ["O", "3c", 0, 0.5, 0.5]], "relaxed_in": "r²SCAN", "starting_structure": "a measured one from the Crystallography Open Database"}, "values": {"band_gap_in_mBJ_in_eV": 2.57, "excess_of_the_least_direct_gap_over_the_band_gap_in_mBJ_in_eV": 0.48}, "notes_on_the_results": {"notes": ["Band gap in mBJ, by VASP, on the structure that r²SCAN gave: 2.57 eV, indirect, from R to Γ. The least direct gap is 3.06 eV, at Γ.", "The potential's strength c, which follows from the cell's mean of |∇ρ|/ρ, is 1.38. Becke and Johnson's own potential has c = 1.", "Band gap in r²SCAN itself, by our DFT code in the ground state: 1.56 eV, indirect, from R to Γ."]}, "run_times": {"this_calculation": ["VASP, mBJ ground state and band-edge search (5 atoms, 128 k-points): 46 s on 16 vCPUs (AMD EPYC)."]}}